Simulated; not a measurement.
{"material": "amorphous W₅₈Co₂₇Ta₁₅", "nominal_atomic_percent": {"Co": 27.0, "Ta": 15.0, "W": 58.0}, "how_its_cells_were_made": "The learned potential PET-OMat-S 1.0 cooled 6 melts of about 100 atoms (starting temperature 2700 to 3000 K) at 21 to 71 K/ps, with its pressure corrected to DFT's, to 45% of their starting temperature, and then to 300 K in a few ps. VASP, in r²SCAN at one k-point, with collinear spin from a ferromagnetic start, then relaxed each glass's atoms and volume at 0 K. So fast a quench leaves more disorder than a real glass has, and the composition may really crystallise or unmix.", "cell": "Number 2 of 6. One cell's values scatter about the glass's.", "atoms_in_the_cell": {"Co": 27, "Ta": 15, "W": 58}, "structure": {"method": "A learned potential's quench, relaxed in r²SCAN by VASP.", "cubic_cell_side_angstrom": 11.462, "positions_angstrom": {"Co": [[3.6, 6.78, 6.43], [6.42, 4.01, 6.66], [6.76, 7.42, 2.95], [4.6, 5.19, 4.95], [5.07, 9.8, 3.53], [9.67, 9.89, 6.38], [3.13, 1.17, 0.18], [2.45, 1.86, 6.59], [7.22, 7.19, 9.15], [5.58, 10.51, 6.01], [1.7, 3.89, 8.93], [0.8, 6.33, 9.46], [5.28, 8.04, 10.55], [9.65, 2.24, 7.81], [4.15, 9.08, 1.4], [7.47, 11.36, 11.18], [7.39, 2.22, 7.89], [10.24, 2.58, 9.97], [9.58, 6.54, 9.8], [11.17, 4.53, 10.78], [5.95, 0.03, 1.58], [4.86, 2.53, 1.87], [5.54, 1.59, 11.17], [5.73, 5.71, 10.05], [9.18, 8.67, 8.68], [8.98, 4.55, 11.46], [8.68, 1.11, 4.0]], "Ta": [[7.96, 2.1, 10.42], [7.44, 9.29, 7.13], [8.83, 5.16, 2.56], [10.56, 2.69, 3.7], [4.27, 7.4, 3.45], [0.54, 1.36, 8.47], [4.58, 6.46, 0.72], [0.41, 8.51, 5.58], [8.97, 11.42, 8.73], [8.94, 11.37, 1.76], [6.03, 0.32, 8.66], [7.59, 10.01, 4.11], [3.56, 4.03, 6.97], [4.56, 10.66, 10.83], [1.84, 5.37, 0.02]], "W": [[1.93, 9.62, 3.43], [2.02, 10.21, 0.66], [1.89, 7.51, 1.67], [1.37, 5.72, 7.0], [3.88, 3.64, 11.24], [4.05, 2.69, 4.23], [10.66, 5.5, 5.18], [9.24, 9.26, 11.07], [7.68, 0.62, 6.13], [2.88, 8.13, 10.52], [10.84, 0.06, 10.91], [9.01, 7.78, 4.96], [8.89, 8.38, 2.23], [1.35, 1.26, 4.26], [1.18, 10.98, 6.33], [5.71, 6.06, 7.55], [10.62, 10.49, 3.88], [7.62, 2.42, 1.85], [10.33, 0.75, 6.0], [1.88, 6.64, 4.42], [5.93, 7.96, 5.43], [6.82, 3.15, 4.35], [7.61, 6.76, 0.17], [1.14, 2.32, 10.95], [1.96, 8.34, 8.02], [4.76, 8.68, 8.12], [10.82, 7.3, 7.66], [3.36, 9.06, 5.68], [8.9, 3.62, 6.0], [1.96, 10.79, 9.63], [1.98, 2.79, 1.96], [11.24, 10.01, 8.28], [1.78, 4.0, 4.56], [8.45, 6.29, 7.17], [0.32, 4.98, 2.44], [0.5, 0.62, 1.85], [3.57, 0.09, 4.95], [5.98, 4.96, 2.59], [3.22, 4.98, 2.58], [3.52, 0.35, 2.4], [11.08, 7.43, 3.24], [6.51, 4.14, 0.21], [7.26, 5.71, 4.9], [10.51, 6.67, 0.64], [3.46, 1.8, 9.15], [0.27, 3.12, 6.4], [6.66, 9.23, 1.12], [11.16, 9.46, 1.51], [10.62, 4.62, 8.32], [10.23, 2.6, 1.0], [8.02, 4.46, 8.98], [6.98, 9.46, 9.81], [6.0, 0.75, 3.86], [5.52, 3.39, 9.03], [5.18, 1.77, 6.52], [0.27, 8.49, 10.49], [3.55, 11.1, 7.62], [3.45, 5.93, 9.13]]}}, "density": {"method": "The volume that VASP's r²SCAN gave after the learned potential's quench.", "known_error": "Against 31 measured amorphous metals it was 3% high on average, and its root-mean-square error in a change was 9%.", "g_per_cm3": 16.5}}